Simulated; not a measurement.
{"formula": "Ba3NF3", "space_group": "P2_1/m", "property": "infrared spectrum", "method": {"name": "r²SCAN, from the harmonic vibrations at Γ and the Born charges", "program": "dft", "known_error": "In our tests of r²SCAN on 200 measured infrared and Raman lines of 41 crystals, half of the frequencies were within 1.6% and nine in ten within 7%, soft ones worst, but no intensity was compared with a measurement."}, "notes": ["By symmetry, the optical modes are 14Ag + 7Bg, seen in Raman spectra alone; and 6Au + 12Bu, seen in infrared spectra alone.", "Only a few kinds of bond are examined in naming a mode's motion, so it may also stretch others.", "The lines are at their harmonic, transverse frequencies. Stability away from Γ wasn't calculated. Intensities are areas, averaged over directions and for a mole of the formula as it's written. A relative one has the largest as 100, and is null where symmetry forbids the line. Brackets give the direction of the field that is absorbed. Only the main shares of the kinetic energy are given.", "The remaining notes are on the crystal's structure and ground state.", "The gap in r²SCAN is typically 20 to 30% too narrow, by our tests."], "structure": {"cell": {"a": 7.602, "b": 4.052, "c": 10.602, "beta": 102.14}, "sites": [["Ba", "2e", 0.0831, 0.25, 0.3677], ["Ba", "2e", 0.2247, 0.25, 0.9244], ["Ba", "2e", 0.5933, 0.25, 0.3453], ["N", "2e", 0.1675, 0.25, 0.657], ["F", "2e", 0.0103, 0.25, 0.108], ["F", "2e", 0.5544, 0.25, 0.0977], ["F", "2e", 0.6478, 0.25, 0.6053]], "relaxed_in": "r²SCAN", "starting_structure": "a calculated one from the Alexandria database"}, "values": {"infrared_active_lines": 18, "strongest_line_cm-1": 121, "its_intensity_km_per_mol": 966, "total_intensity_km_per_mol": 3579, "highest_polar_longitudinal_frequency_cm-1": 421, "lines": [{"frequency_cm-1": 38, "symmetry": "Bu (⊥ b)", "relative_intensity": 0, "raman_active": false, "kinetic_energy": "Ba 85%"}, {"frequency_cm-1": 48, "symmetry": "Bg", "relative_intensity": null, "raman_active": true, "kinetic_energy": "Ba 99%"}, {"frequency_cm-1": 52, "symmetry": "Au (∥ b)", "relative_intensity": 0, "raman_active": false, "kinetic_energy": "Ba 100%"}, {"frequency_cm-1": 57, "symmetry": "Ag", "relative_intensity": null, "raman_active": true, "kinetic_energy": "Ba 93%"}, {"frequency_cm-1": 57, "symmetry": "Au (∥ b)", "relative_intensity": 8, "raman_active": false, "kinetic_energy": "Ba 88%"}, {"frequency_cm-1": 62, "symmetry": "Ag", "relative_intensity": null, "raman_active": true, "kinetic_energy": "Ba 90%"}, {"frequency_cm-1": 63, "symmetry": "Bg", "relative_intensity": null, "raman_active": true, "kinetic_energy": "Ba 97%"}, {"frequency_cm-1": 79, "symmetry": "Bu (⊥ b)", "relative_intensity": 40, "raman_active": false, "kinetic_energy": "Ba 64%, N 19%, F 16%", "motion": "stretches Ba–N"}, {"frequency_cm-1": 82, "symmetry": "Bg", "relative_intensity": null, "raman_active": true, "kinetic_energy": "Ba 94%"}, {"frequency_cm-1": 83, "symmetry": "Ag", "relative_intensity": null, "raman_active": true, "kinetic_energy": "Ba 88%"}, {"frequency_cm-1": 96, "symmetry": "Bu (⊥ b)", "relative_intensity": 5, "raman_active": false, "kinetic_energy": "Ba 90%"}, {"frequency_cm-1": 105, "symmetry": "Ag", "relative_intensity": null, "raman_active": true, "kinetic_energy": "Ba 90%"}, {"frequency_cm-1": 119, "symmetry": "Ag", "relative_intensity": null, "raman_active": true, "kinetic_energy": "Ba 74%, F 25%"}, {"frequency_cm-1": 121, "symmetry": "Au (∥ b)", "relative_intensity": 100, "raman_active": false, "kinetic_energy": "F 66%, N 27%", "motion": "stretches Ba–F"}, {"frequency_cm-1": 135, "symmetry": "Bg", "relative_intensity": null, "raman_active": true, "kinetic_energy": "F 69%, N 28%", "motion": "stretches Ba–F"}, {"frequency_cm-1": 136, "symmetry": "Bu (⊥ b)", "relative_intensity": 24, "raman_active": false, "kinetic_energy": "F 44%, Ba 38%, N 18%"}, {"frequency_cm-1": 144, "symmetry": "Bu (⊥ b)", "relative_intensity": 40, "raman_active": false, "kinetic_energy": "F 67%, Ba 20%", "motion": "stretches Ba–F"}, {"frequency_cm-1": 145, "symmetry": "Ag", "relative_intensity": null, "raman_active": true, "kinetic_energy": "Ba 83%, F 16%"}, {"frequency_cm-1": 149, "symmetry": "Ag", "relative_intensity": null, "raman_active": true, "kinetic_energy": "F 81%", "motion": "stretches Ba–F"}, {"frequency_cm-1": 150, "symmetry": "Bu (⊥ b)", "relative_intensity": 14, "raman_active": false, "kinetic_energy": "Ba 70%, F 21%"}, {"frequency_cm-1": 165, "symmetry": "Ag", "relative_intensity": null, "raman_active": true, "kinetic_energy": "F 63%, Ba 37%", "motion": "stretches Ba–F"}, {"frequency_cm-1": 176, "symmetry": "Bu (⊥ b)", "relative_intensity": 8, "raman_active": false, "kinetic_energy": "F 80%, Ba 18%", "motion": "stretches Ba–F"}, {"frequency_cm-1": 178, "symmetry": "Ag", "relative_intensity": null, "raman_active": true, "kinetic_energy": "F 86%", "motion": "stretches Ba–F"}, {"frequency_cm-1": 180, "symmetry": "Au (∥ b)", "relative_intensity": 13, "raman_active": false, "kinetic_energy": "F 87%", "motion": "stretches Ba–F"}, {"frequency_cm-1": 182, "symmetry": "Au (∥ b)", "relative_intensity": 6, "raman_active": false, "kinetic_energy": "F 93%", "motion": "stretches Ba–F"}, {"frequency_cm-1": 186, "symmetry": "Bu (⊥ b)", "relative_intensity": 30, "raman_active": false, "kinetic_energy": "F 80%, Ba 18%", "motion": "stretches Ba–F"}, {"frequency_cm-1": 186, "symmetry": "Ag", "relative_intensity": null, "raman_active": true, "kinetic_energy": "F 89%", "motion": "stretches Ba–F"}, {"frequency_cm-1": 209, "symmetry": "Bg", "relative_intensity": null, "raman_active": true, "kinetic_energy": "F 93%", "motion": "stretches Ba–F"}, {"frequency_cm-1": 211, "symmetry": "Bu (⊥ b)", "relative_intensity": 7, "raman_active": false, "kinetic_energy": "F 82%, Ba 16%", "motion": "stretches Ba–F"}, {"frequency_cm-1": 215, "symmetry": "Bg", "relative_intensity": null, "raman_active": true, "kinetic_energy": "N 69%, F 31%", "motion": "stretches Ba–N"}, {"frequency_cm-1": 215, "symmetry": "Au (∥ b)", "relative_intensity": 42, "raman_active": false, "kinetic_energy": "N 70%, F 30%", "motion": "stretches Ba–N"}, {"frequency_cm-1": 230, "symmetry": "Ag", "relative_intensity": null, "raman_active": true, "kinetic_energy": "F 77%, N 18%", "motion": "stretches Ba–F"}, {"frequency_cm-1": 232, "symmetry": "Bg", "relative_intensity": null, "raman_active": true, "kinetic_energy": "F 98%", "motion": "stretches Ba–F"}, {"frequency_cm-1": 247, "symmetry": "Bu (⊥ b)", "relative_intensity": 7, "raman_active": false, "kinetic_energy": "F 92%", "motion": "stretches Ba–F"}, {"frequency_cm-1": 264, "symmetry": "Ag", "relative_intensity": null, "raman_active": true, "kinetic_energy": "F 72%, N 22%", "motion": "stretches Ba–F"}, {"frequency_cm-1": 311, "symmetry": "Bu (⊥ b)", "relative_intensity": 5, "raman_active": false, "kinetic_energy": "F 59%, N 39%", "motion": "stretches Ba–F and Ba–N"}, {"frequency_cm-1": 328, "symmetry": "Ag", "relative_intensity": null, "raman_active": true, "kinetic_energy": "F 53%, N 38%"}, {"frequency_cm-1": 378, "symmetry": "Bu (⊥ b)", "relative_intensity": 22, "raman_active": false, "kinetic_energy": "N 84%, F 15%", "motion": "stretches Ba–N"}, {"frequency_cm-1": 379, "symmetry": "Ag", "relative_intensity": null, "raman_active": true, "kinetic_energy": "N 86%", "motion": "stretches Ba–N"}]}, "ground_state": {"method": "r²SCAN", "program": "dft", "energy_above_hull_meV_per_atom": 41, "magnetic_order": "none"}, "notes_on_the_results": {"notes": ["The Born charges, as means over directions and each element's atoms, are 2.48 for Ba, −3.11 for N and −1.44 for F. A line's dipole needn't follow from the mean Born charges, since their principal values run from 1.88 to 3.03 for Ba, from −4.05 to −2.31 for N and from −2.06 to −0.87 for F."]}, "run_times": {"this_property": ["r²SCAN DFPT Γ-point phonons, permittivity and Born charges with their ground state (14 atoms, 48 k-points, further k-points of its own for the field's response): 52 s on 16 vCPUs (AMD EPYC)."]}}